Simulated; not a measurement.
{"formula": "Ag3Zn2", "space_group": "Immm", "property": "plasma frequency and Fermi velocity", "method": {"name": "r²SCAN", "program": "The DFT code and BoltzTraP2 26.3.1", "known_error": "In our tests on 28 metals, its plasma frequencies missed the measured ones by 13% in the median and were mostly too high, most of all in the magnets Fe and FeSn, at 1.7 and 2.6 times the measured."}, "notes": ["BoltzTraP2 interpolated the bands from 1104 irreducible k-points. The sums over the Fermi surface are at 300 K, without spin–orbit coupling. The plasma frequency is Drude's, unscreened. All electrons are taken to have one mean free path λ, which isn't calculated. Correlations that make electrons heavier are left out."], "values": {"plasma_frequency_eV": 8.58, "rms_fermi_velocity_1e5_m_per_s": 13.2, "resistivity_times_mean_free_path_1e-16_ohm_m2": 9.15, "lowest_plasma_frequency_eV": 7.23, "highest_plasma_frequency_eV": 9.4, "resistivity_times_mean_free_path_along_best_axis_1e-16_ohm_m2": 8.04, "resistivity_times_mean_free_path_along_worst_axis_1e-16_ohm_m2": 12.1}, "structure": {"cell": {"a": 2.99, "b": 3.558, "c": 14.936}, "sites": [["Ag", "2a", 0, 0, 0], ["Ag", "4i", 0, 0, 0.194], ["Zn", "4i", 0, 0, 0.4002]], "relaxed_in": "r²SCAN", "starting_structure": "a calculated one from the Alexandria database"}, "ground_state": {"method": "r²SCAN", "program": "dft", "energy_above_hull_meV_per_atom": 17, "magnetic_order": "none"}, "notes_on_the_results": {"notes": ["The plasma frequency is 9.40 eV along b, 8.97 along a and 7.23 along c, with a root mean square of 8.58. On their own k-mesh, these sums have 0.26 states per eV and atom at the Fermi level.", "The resistivity times λ is 8.04 × 10⁻¹⁶ Ω m² along b, 8.27 along a and 12.1 along c, with a harmonic mean of 9.15."]}, "run_times": {"this_property": ["r²SCAN single point with band energies, 3 runs (5 atoms, 560 k-points): from 18 s (bands at 186 k-points) to 24 s (bands at 320 k-points) on 4 vCPUs (Intel Xeon), summing to 62 s.", "r²SCAN single point with band energies, 2 runs (5 atoms, 560 k-points): 8 s (bands at 507 k-points) and 11 s (bands at 1,104 k-points) on 16 vCPUs (Intel Xeon).", "BoltzTraP2, band interpolation and Boltzmann transport, 3 runs (5 atoms, 4 bands): from 9 s (507 irreducible k-points) to 13 s (1,104 irreducible k-points) on 4 vCPUs (Intel Xeon), summing to 32 s.", "Together these used 11 vCPU-minutes."]}}